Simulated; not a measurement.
{"formula": "InN", "crystal": "InN", "space_group": "P6_3mc", "property": "how much a point defect lowers the lattice thermal conductivity", "of": {"defect": "Ta on In's site", "site": "2b (0.3333, 0.6667, -0.0022)", "charge": 2, "unpaired_electrons": 0, "guest's_distance_from_that_site_in_r²SCAN_Å": 0.0, "masses_amu": {"Ta": 180.9, "In": 114.8}, "1e20_per_cm3_as_percent_of_the_atoms": 0.16}, "series": ["Defects on In's site in InN, at a charge of +2, as scatterers of heat", "Ta on In's site in InN, at each charge, as a scatterer of heat", "Ta on In's site in different crystals, at a charge of +2, as a scatterer of heat"], "method": {"programs": "VASP 6.6.1 for the forces, phono3py 4.13 for three-phonon scattering and the Boltzmann equation, FourPhonon 1.3 for four-phonon scattering, and our own scripts for the sum over the three lowest branches, isotope scattering (by Tamura's formula), relaxations, force constants and T-matrix", "steps": ["The defect's spin and starting structure were taken from a separate search of ours in VASP, among several structures. By that search's energies in r²SCAN, set against HSE06's band edges, this is its stable charge for Fermi levels from 0 to 0.66 eV above the valence-band top, in a gap of 0.68 eV.", "It was relaxed in r²SCAN in supercells of 72 and 192 sites, and from r²SCAN's structure in HSE06 and in PBEsol in 72, each at that method's own lattice constants, in a uniform background charge. Since one k-point can distort a defect in the small supercell, r²SCAN relaxed it there with 3 symmetric ones, and the force that one alone then leaves was taken out of the other two methods' relaxations. Its distances and stretching constants are given for the large supercell in r²SCAN, and for the small one in the other two.", "In each of those, force constants were calculated for the guest and its first neighbours, and for any far-moved or spin-bearing atoms and their neighbours, by moves of ±0.02 Å, with symmetry used for equivalent atoms. In r²SCAN's small supercell that was done for the nearest 18 atoms, out to about the second neighbours, and every method takes the outer ones' part from there. HSE06 and PBEsol take the change from the small supercell to the large one from r²SCAN. Further out, to about 10 Å, the change in the force constants comes from the defect's strain and the pure crystal's third-order constants.", "Each phonon's rate of scattering is the T-matrix's, which holds to all orders for one defect in an endless crystal (after Mingo and others, 2010). It's averaged over the defect's orientations, multiplied by the concentration, and added to the phonon's other rates. A rate that is given for a frequency is a weighted mean over the phonons within about 12% of it, each scaled to it as the fourth power (or within about 20% and as the square, for the pure crystal's). So near a sharp resonance it can be far from the rate at that very frequency. Mass and bonds interfere, so their separate parts don't add up to the whole. A resonance here is a frequency at which one scattering channel's phase shift rises through an odd multiple of π/2, where that channel scatters as strongly as it can. It may be sharp or very broad, and is counted only if the shift goes on by at least 0.1π before it falls back. The shifts are found with the crystal's spectrum smoothed over about 0.2% of its highest frequency, so a resonance that needs a sharper feature of that spectrum, such as a flat band's edge, isn't counted. In 200 tests on coarser grids of frequencies and wavevectors, 96% gave the same result within 3%. In the others the lowest resonance moved by up to 60%, or was found on only one grid.", "The pure crystal was relaxed in each method, at 0 K and with no thermal expansion. HSE06's was relaxed in r²SCAN with the hybrid's change in the forces and stress added, as found in a supercell of 72 atoms.", "Its harmonic force constants come from moving each atom by ±0.02 Å, in r²SCAN in a supercell of 192 atoms. HSE06's and PBEsol's are those, plus the method's own difference from r²SCAN in 72 atoms. Each supercell has one k-point, away from Γ, and a cutoff of 420 eV. The dipoles' long-range part has VASP's Born charges in PBEsol, and the electronic permittivity in HSE06 from our DFT code. It's multiplied by 1.08 in HSE06 and 0.89 in PBEsol, as fitted to their distant force constants.", "Its third- and fourth-order constants were fitted to the forces in small, randomly shaken supercells, in r²SCAN and in PBEsol. HSE06 has no fit of its own. It takes r²SCAN's, with the third order multiplied by 1.02, the ratio of the two methods' cubic forces in one shaken supercell.", "The conductivity is the lattice's alone, with three-phonon, four-phonon and natural isotope scattering, and is a mean over directions unless one is named. Relaxation times were summed over a mesh of 10,625 wavevectors, except in the three lowest branches, which our own script summed over 6,000 distinct ones that crowd towards Γ. There the three- and four-phonon rates are interpolated, with the three-phonon ones near Γ calculated on meshes two and four times as fine. For longer waves than were calculated, both are taken to fall as the square of the frequency. What the full solution of the Boltzmann equation adds to the relaxation times' result was taken from a mesh of 2,025 wavevectors, and the tunnelling between branches was added."], "known_error": "This method missed our pass mark against measurements at 300 K. For 11 impurities that give few free carriers, r²SCAN's added thermal resistivity is typically off by a factor of 1.6, either way, where the mark was 1.5. The worst three are off by 2.5 to 3, and the conductivity itself typically by 22%. Of 21 pairs of their samples that differ clearly, 15 are in the right order. A twelfth impurity gave no result. It's much worse for dopants that give free carriers. For five in Si, 3C-SiC and GaN, the measured added resistivity is typically four times r²SCAN's, and can be far more, probably because the carriers' own scattering is left out. So these values aren't those of a crystal with that many free carriers. The change in the force constants is cut off beyond the nearest atoms, in every method alike. Against r²SCAN's own forces for a frozen sound wave, on ten dopants, that put the bonds' part of the scattering off by about 10% in the middle of the acoustic band, and by a typical factor of 1.5 (2.7 at worst) at the lowest frequencies tested, either way. Against published calculations of 12 defects, r²SCAN's added resistivity is within 40% for nine. For three shallow dopants it's about two to four times smaller than theirs, which we haven't explained."}, "results": {"r²SCAN": {"mean_conductivity_at_300_K_without_free_carriers_W_per_m_K": {"pure": 114, "1e17 per cm³": 114, "1e18 per cm³": 113, "1e19 per cm³": 104, "1e20 per cm³": 66.8, "1e21 per cm³": 24.7}, "defects_per_cm3_that_lower_it_by": {"a tenth": 1.2e+19, "half": 1.6e+20}, "with_1e20_defects_per_cm3": {"fall_at_300_K_percent": 41, "added_thermal_resistivity_at_300_K_m_K_per_kW": 6.2, "conductivity_at_300_K_with_part_of_the_scattering_W_per_m_K": {"the change of mass alone": 78.9, "the change of the bonds alone": 67.6}, "other_conductivities_W_per_m_K": {"across c, at 300 K": {"pure": 111, "with_defects": 65.5}, "along c, at 300 K": {"pure": 120, "with_defects": 69.5}, "at 200 K": {"pure": 196, "with_defects": 95.7}, "at 400 K": {"pure": 78.2, "with_defects": 51.5}, "at 600 K": {"pure": 46.4, "with_defects": 35.0}, "with boundaries that limit free paths to 20 nm, at 300 K": {"pure": 12.7, "with_defects": 10.4}, "with boundaries that limit free paths to 100 nm, at 300 K": {"pure": 35.3, "with_defects": 24.2}, "with boundaries that limit free paths to 1000 nm, at 300 K": {"pure": 80.0, "with_defects": 46.0}}, "below_which_half_of_the_heat_is_carried_by_relaxation_times_at_300_K": {"frequency_THz": {"pure": 2.7}, "free_path_nm": {"pure": 260}}, "mean_scattering_rates_of_phonons_at_300_K_per_ns": {"0.5 THz": {"by_the_defects": 0.014, "by_their_mass_alone": 0.007, "by_their_bonds_alone": 0.0075, "in_the_pure_crystal": 1.4}, "1 THz": {"by_the_defects": 0.24, "by_their_mass_alone": 0.13, "by_their_bonds_alone": 0.14, "in_the_pure_crystal": 3.0}, "1.5 THz": {"by_the_defects": 1.4, "by_their_mass_alone": 0.86, "by_their_bonds_alone": 0.89, "in_the_pure_crystal": 5.3}, "2 THz": {"by_the_defects": 4.7, "by_their_mass_alone": 4.8, "by_their_bonds_alone": 3.5, "in_the_pure_crystal": 11}, "3 THz": {"by_the_defects": 21, "by_their_mass_alone": 18, "by_their_bonds_alone": 27, "in_the_pure_crystal": 38}, "4 THz": {"by_the_defects": 25, "by_their_mass_alone": 13, "by_their_bonds_alone": 48, "in_the_pure_crystal": 25}}}, "lowest_resonance": {"frequency_THz": 5.6}, "the_guest's_neighbours": [{"to": "4 N", "distance_Å": 1.97, "stretching_constant_eV_per_Å2": 15.7}], "In's_neighbours_in_the_pure_crystal": [{"to": "3 N", "distance_Å": 2.16, "stretching_constant_eV_per_Å2": 7.0}, {"to": "1 N", "distance_Å": 2.17, "stretching_constant_eV_per_Å2": 6.5}], "principal_stiffnesses_against_moving_that_atom_alone_eV_per_Å2": {"Ta": [33.4, 34.9, 34.9], "In in the pure crystal": [13.9, 14.7, 14.7]}}, "HSE06": {"mean_conductivity_at_300_K_without_free_carriers_W_per_m_K": {"pure": 128, "1e17 per cm³": 128, "1e18 per cm³": 126, "1e19 per cm³": 115, "1e20 per cm³": 72.3, "1e21 per cm³": 27.4}, "defects_per_cm3_that_lower_it_by": {"a tenth": 9.6e+18, "half": 1.4e+20}, "with_1e20_defects_per_cm3": {"fall_at_300_K_percent": 43, "added_thermal_resistivity_at_300_K_m_K_per_kW": 6.0, "conductivity_at_300_K_with_part_of_the_scattering_W_per_m_K": {"the change of mass alone": 87.1, "the change of the bonds alone": 74.1}, "other_conductivities_W_per_m_K": {"across c, at 300 K": {"pure": 126, "with_defects": 71.4}, "along c, at 300 K": {"pure": 132, "with_defects": 73.9}, "at 200 K": {"pure": 221, "with_defects": 104}, "at 400 K": {"pure": 87.6, "with_defects": 55.7}, "at 600 K": {"pure": 52.0, "with_defects": 38.1}, "with boundaries that limit free paths to 20 nm, at 300 K": {"pure": 13.3, "with_defects": 10.7}, "with boundaries that limit free paths to 100 nm, at 300 K": {"pure": 37.6, "with_defects": 24.9}, "with boundaries that limit free paths to 1000 nm, at 300 K": {"pure": 87.7, "with_defects": 47.9}}, "below_which_half_of_the_heat_is_carried_by_relaxation_times_at_300_K": {"frequency_THz": {"pure": 2.8}, "free_path_nm": {"pure": 280}}, "mean_scattering_rates_of_phonons_at_300_K_per_ns": {"0.5 THz": {"by_the_defects": 0.012, "by_their_mass_alone": 0.0062, "by_their_bonds_alone": 0.0062, "in_the_pure_crystal": 1.1}, "1 THz": {"by_the_defects": 0.21, "by_their_mass_alone": 0.11, "by_their_bonds_alone": 0.11, "in_the_pure_crystal": 2.6}, "1.5 THz": {"by_the_defects": 1.2, "by_their_mass_alone": 0.74, "by_their_bonds_alone": 0.73, "in_the_pure_crystal": 4.8}, "2 THz": {"by_the_defects": 4.2, "by_their_mass_alone": 3.9, "by_their_bonds_alone": 2.9, "in_the_pure_crystal": 9.6}, "3 THz": {"by_the_defects": 21, "by_their_mass_alone": 21, "by_their_bonds_alone": 26, "in_the_pure_crystal": 38}, "4 THz": {"by_the_defects": 26, "by_their_mass_alone": 14, "by_their_bonds_alone": 46, "in_the_pure_crystal": 25}}}, "lowest_resonance": {"frequency_THz": 5.6}, "the_guest's_neighbours": [{"to": "4 N", "distance_Å": 1.97, "stretching_constant_eV_per_Å2": 15.7}], "In's_neighbours_in_the_pure_crystal": [{"to": "4 N", "distance_Å": 2.16, "stretching_constant_eV_per_Å2": 6.9}], "principal_stiffnesses_against_moving_that_atom_alone_eV_per_Å2": {"Ta": [34.2, 35.9, 35.9], "In in the pure crystal": [14.2, 15.1, 15.1]}}, "PBEsol": {"mean_conductivity_at_300_K_without_free_carriers_W_per_m_K": {"pure": 109, "1e17 per cm³": 109, "1e18 per cm³": 108, "1e19 per cm³": 99.2, "1e20 per cm³": 64.1, "1e21 per cm³": 23.6}, "defects_per_cm3_that_lower_it_by": {"a tenth": 1.2e+19, "half": 1.6e+20}, "with_1e20_defects_per_cm3": {"fall_at_300_K_percent": 41, "added_thermal_resistivity_at_300_K_m_K_per_kW": 6.4, "conductivity_at_300_K_with_part_of_the_scattering_W_per_m_K": {"the change of mass alone": 75.9, "the change of the bonds alone": 64.9}, "other_conductivities_W_per_m_K": {"across c, at 300 K": {"pure": 106, "with_defects": 62.9}, "along c, at 300 K": {"pure": 115, "with_defects": 66.4}, "at 200 K": {"pure": 188, "with_defects": 91.9}, "at 400 K": {"pure": 74.4, "with_defects": 49.2}, "at 600 K": {"pure": 43.9, "with_defects": 33.3}, "with boundaries that limit free paths to 20 nm, at 300 K": {"pure": 12.3, "with_defects": 10.0}, "with boundaries that limit free paths to 100 nm, at 300 K": {"pure": 33.9, "with_defects": 23.3}, "with boundaries that limit free paths to 1000 nm, at 300 K": {"pure": 76.4, "with_defects": 44.2}}, "below_which_half_of_the_heat_is_carried_by_relaxation_times_at_300_K": {"frequency_THz": {"pure": 2.6}, "free_path_nm": {"pure": 280}}, "mean_scattering_rates_of_phonons_at_300_K_per_ns": {"0.5 THz": {"by_the_defects": 0.016, "by_their_mass_alone": 0.0074, "by_their_bonds_alone": 0.009, "in_the_pure_crystal": 1.4}, "1 THz": {"by_the_defects": 0.27, "by_their_mass_alone": 0.14, "by_their_bonds_alone": 0.17, "in_the_pure_crystal": 3.1}, "1.5 THz": {"by_the_defects": 1.5, "by_their_mass_alone": 0.96, "by_their_bonds_alone": 1.1, "in_the_pure_crystal": 5.5}, "2 THz": {"by_the_defects": 5.6, "by_their_mass_alone": 5.7, "by_their_bonds_alone": 4.4, "in_the_pure_crystal": 11}, "3 THz": {"by_the_defects": 21, "by_their_mass_alone": 17, "by_their_bonds_alone": 28, "in_the_pure_crystal": 37}, "4 THz": {"by_the_defects": 23, "by_their_mass_alone": 12, "by_their_bonds_alone": 49, "in_the_pure_crystal": 23}}}, "lowest_resonance": {"frequency_THz": 5.5}, "the_guest's_neighbours": [{"to": "4 N", "distance_Å": 1.97, "stretching_constant_eV_per_Å2": 15.6}], "In's_neighbours_in_the_pure_crystal": [{"to": "4 N", "distance_Å": 2.16, "stretching_constant_eV_per_Å2": 6.8}], "principal_stiffnesses_against_moving_that_atom_alone_eV_per_Å2": {"Ta": [32.6, 34.2, 34.2], "In in the pure crystal": [13.5, 14.2, 14.2]}}}, "agreement": "At 300 K, 1e20 of these defects per cm³ lower the mean conductivity by 41% in r²SCAN, 43% in HSE06 and 41% in PBEsol. So the methods agree closely on the added resistivity, whose largest value is 1.06 times the smallest. Beside that of the In that it replaces, the guest's mean stiffness is 138% higher in r²SCAN, 139% higher in HSE06 and 141% higher in PBEsol. In every method the change of the bonds alone scatters more than that of mass. The lowest resonance is at 5.6 THz in r²SCAN, 5.6 THz in HSE06 and 5.5 THz in PBEsol.", "structure": {"host": {"cell_in_Å": {"r²SCAN": {"a": 3.552, "c": 5.729}, "HSE06": {"a": 3.541, "c": 5.712}, "PBEsol": {"a": 3.538, "c": 5.716}}, "sites_in_r²SCAN": [["In", "2b", 0.3333, 0.6667, -0.0022], ["N", "2b", 0.3333, 0.6667, 0.3772]], "starting_structure": "a measured one from the Crystallography Open Database"}, "the_guest's_place_in_r²SCAN_as_fractions_of_the_cell": [0.333, 0.667, 0.998], "nearby_atoms_in_r²SCAN_in_Å_from_the_guest_with_x_along_a_and_y_in_the_plane_of_a_and_b": [["Ta", 0.0, 0.0, 0.0], ["N", 0.0, 0.0, 1.97], ["N", 1.62, -0.93, -0.63], ["N", 0.0, 1.87, -0.63], ["N", -1.62, -0.94, -0.63], ["In", 1.8, -1.04, 2.87], ["In", 0.0, 2.08, 2.87], ["In", 1.77, -1.02, -2.9], ["N", 0.0, 0.0, -3.55], ["In", 0.0, 2.05, -2.9], ["In", -1.8, -1.04, 2.87], ["In", -1.77, -1.02, -2.9], ["In", -1.8, 3.09, 0.01], ["In", 1.77, -3.1, 0.01], ["In", 3.57, 0.02, 0.01], ["In", 1.81, 3.08, 0.01], ["In", -3.57, 0.02, 0.01], ["In", -1.77, -3.1, 0.01]]}, "notes": {"on all the methods": ["These values are for this defect alone, spread at random, with no clusters or precipitates. The higher concentrations may be far more than the crystal can dissolve.", "A charged defect comes with free carriers or with other defects that balance its charge, and their own scattering is left out, as is any heat that carriers conduct. For a shallow dopant, the free carriers can scatter more than the dopant does.", "The charge's pull on the ions is included only within the supercell. In 16 tests in r²SCAN, carrying it on to 11 Å by Coulomb's law typically raised the added resistivity by about 10% (from −4 to +21%), so it's probably a little low here, unless other charges screen that pull. The rates at the lowest frequencies typically rose by half, and at most nearly threefold, while some others fell. In 56 more tests it moved the lowest resonance by over 10% in about a tenth, and at most by a factor of two.", "Spin–orbit coupling is left out.", "In r²SCAN, the added resistivity at 1e20 per cm³ changes by 1.7% without the finest mesh of wavevectors, by relaxation times, and by 8% if the second neighbours' own force constants come from the strain alone.", "In the small supercell, one k-point leaves a force of up to 0.11 eV/Å in r²SCAN on the structure that was relaxed with several. So the defect feels its periodic images strongly there, and the other methods' differences from r²SCAN are less sure.", "The pure crystal's band gap closes, or nearly so, at Γ in PBEsol. The supercells' k-points avoid Γ, and have a gap.", "The pure crystal's own force constants and scattering rates were calculated once beforehand, in 780 core-hours, which the runs below leave out.", "VASP prints its BRMIX warning once in a charged cell's first, rough run, since that starts from neutral atoms' density. That one is harmless."]}, "run_times": ["r²SCAN relaxation in VASP, 2 runs (72 to 192 atoms): 655 to 2,416 s each on 32 vCPUs (AMD EPYC).", "r²SCAN relaxation in VASP (72 atoms): 400 s on 16 vCPUs (AMD EPYC).", "r²SCAN force constants in VASP, 3 runs (72 atoms): 827 to 2,184 s each on 16 vCPUs (AMD EPYC, Intel Xeon).", "the change in the force constants, and the supercell's stability, 4 runs: 1 to 4 s each on 4 vCPUs (AMD EPYC, Intel Xeon).", "r²SCAN force constants in VASP, 3 runs (192 atoms): 2,923 to 8,254 s each on 32 vCPUs (AMD EPYC, Intel Xeon).", "the T-matrix, and the Boltzmann equation in phono3py, 3 runs: 180 to 265 s each on 16 vCPUs (AMD EPYC, Intel Xeon).", "the scattering's phase shifts, for any resonances, 3 runs: 63 to 80 s each on 16 vCPUs (Intel Xeon).", "HSE06 relaxation in VASP (72 atoms): 835 s on 32 vCPUs (AMD EPYC).", "HSE06 force constants in VASP, 3 runs (72 atoms): 1,871 to 2,347 s each on 32 vCPUs (AMD EPYC, Intel Xeon).", "PBEsol relaxation in VASP (72 atoms): 661 s on 16 vCPUs (AMD EPYC).", "PBEsol force constants in VASP (72 atoms): 927 s on 16 vCPUs (AMD EPYC)."]}